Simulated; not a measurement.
{"formula": "MgCoBO4", "space_group": "Pnma", "property": "point defect", "of": {"defect": "N on O's site", "site": ["O", "4c", 0.4173, 0.25, 0.2526]}, "method": {"name": "HSE06 supercell at one k-point, with the atoms held where r²SCAN left them after a search in PBEsol, and corrected for its size", "program": "VASP 6.6.1, with our DFT code for the band gap and the permittivities, and pydefect 0.10.1 for the correction"}, "notes": ["Only the nearest neighbours are listed, so longer bonds may be left out. The host's Co may turn high-spin beside a defect, which wasn't sought, so lower states may have been missed.", "HSE06 may make the gap of a non-magnetic compound of Co far too wide, as it does pyrite's by over 1 eV, so levels may lie nearer one edge or both than is given.", "The remaining notes are on the crystal's structure and ground state.", "The gap in r²SCAN is typically 20 to 30% too narrow, by our tests."], "caution": "Some of these results are doubtful; see the notes after them.", "structure": {"cell": {"a": 9.837, "b": 5.682, "c": 4.319}, "sites": [["Mg", "4c", 0.2264, 0.25, 0.4898], ["Co", "4a", 0, 0, 0], ["B", "4c", 0.414, 0.25, 0.9151], ["O", "4c", 0.0532, 0.25, 0.7426], ["O", "4c", 0.4173, 0.25, 0.2526], ["O", "8d", 0.1501, 0.5398, 0.2782]], "relaxed_in": "r²SCAN", "starting_structure": "a guess, made by putting other elements into another crystal's structure, and relaxing or resizing it with learned potentials"}, "values": {"host_band_gap_eV": 4.4, "stable_charges": null, "transition_levels": [{"charges": "+1/0", "above_valence_band_eV": null, "below_conduction_band_eV": null}, {"charges": "0/-1", "above_valence_band_eV": 2.43, "below_conduction_band_eV": 1.97}]}, "ground_state": {"method": "r²SCAN", "program": "our DFT code", "energy_above_hull_meV_per_atom": 0, "magnetic_order": "none"}, "notes_on_the_results": {"notes": ["Charges from +1 to −1 were calculated, in a supercell of 112 atoms whose images lie 10.3 Å apart. There, at one mean-value k-point, away from Γ, VASP relaxed ten defect structures with PBEsol, and then, with r²SCAN, the best at each charge that the defect held. A relaxation stops, often at its first step in the second functional, once it is predicted to gain under 4 meV more in the first or 8 meV in the second, and that gain is counted. One that runs out of steps may have up to 50 meV left. The size correction (after Kumagai and Oba) uses a static permittivity of 6.6 to 9.0 by axis. Of three sites it is on the one that is lowest at a charge of −1, by 0.37 and 1.17 eV in PBEsol. Its other charges were started only there, and on another site its levels may differ.", "VASP then ran HSE06 on four of the defect's structures and on the perfect cell, with the atoms held. Those are the states that were stable in r²SCAN or might become so, and the hybrid hasn't tested any other charge. The valence-band top is the perfect cell's highest level, moved by r²SCAN's step from its k-point to the true top, and the gap of 4.4 eV is HSE06's by our DFT code.", "At a charge of +1 it was run only without spin, and against the next charge, which has spin, HSE06 puts it over 1 eV higher than r²SCAN does. So a lower state there, or another stable charge, may have been missed, and its levels aren't settled.", "As the Fermi level rises through the gap, the defect's charge seems to go from +1 to 0, then −1. (+1/0) isn't settled, and came out 0.26 eV above the valence-band top and 4.14 eV below the conduction-band bottom. (0/−1) lies 2.43 eV above the valence-band top and 1.97 eV below the conduction-band bottom.", "Counting from the valence-band top, the study from r²SCAN's energies, in the same gap, has (+1/0) at 1.28 eV; (0/−1) at 2.88 eV.", "At a charge of −1, it has 1 B at 1.46 Å, 2 Co at 1.89 Å and 1 Mg at 2.08 Å, where O had 1 B at 1.46 Å, 2 Co at 1.95 Å and 1 Mg at 2.14 Å. At a charge of 0, with one unpaired electron and 56% of the atoms' spin on one N, it has 1 B at 1.51 Å, 2 Co at 1.83 Å and 1 Mg at 2.28 Å, where O had 1 B at 1.46 Å, 2 Co at 1.95 Å and 1 Mg at 2.14 Å. At a charge of +1, it has 1 B at 1.54 Å and 2 Co at 1.78 Å, where O had 1 B at 1.46 Å, 2 Co at 1.95 Å and 1 Mg at 2.14 Å (of which 1 Mg is now 2.43 Å away).", "At a charge of +1, HSE06 leaves a force of 1.5 eV/Å, net of any in the perfect cell, on an atom, so that state might gain up to some tenths of an eV by relaxing."], "on_the_method": {"known_error": "Only two deep acceptors' levels were checked, which were 0.06 and 0.13 eV deeper than measured."}}, "run_times": {"this_property": ["Our DFT code, r²SCAN single point (28 atoms, 40 k-points): 10 s on 4 vCPUs (Intel Xeon).", "Our DFT code, HSE06 single point with band energies (28 atoms, 48 k-points, bands at 2 k-points): 2.0 min on 16 vCPUs (Intel Xeon).", "Our DFT code, r²SCAN single point with band energies (28 atoms, 105 k-points, bands at 4 k-points): 15 s on 4 vCPUs (Intel Xeon).", "Our DFT code, r²SCAN DFPT Γ-point phonons, permittivity and Born charges with their ground state (28 atoms, 60 k-points, further k-points of its own for the field's response): 1.7 min on 16 vCPUs (Intel Xeon).", "pydefect, finite-size charge corrections, 19 runs: 2 to 5 s each on 4 vCPUs (AMD EPYC), summing to 52 s.", "Its runs, timed or not, include those on the perfect crystal, and the semilocal search for the defect's structures."]}}